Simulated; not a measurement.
{"formula": "BaLaAgSe2S", "space_group": "Cmcm", "property": "point defect", "of": {"defect": "Gd on La's site"}, "method": {"name": "HSE06 supercell at one k-point, with the atoms held where r²SCAN+rVV10 left them after a search in PBEsol, and corrected for its size, with the 4f electrons of Gd held in the core, as many as Gd³⁺ has", "program": "VASP 6.6.1, with our DFT code for the band gap and the permittivities, and pydefect 0.10.1 for the correction", "known_error": "This sort of defect wasn't checked systematically, but donors' levels deeper than 0.1 eV were 0.3 eV from measured ones on average, and anion vacancies' 0.5 eV; any level at which the 4f shell of Gd gains or loses an electron is missing, and so is any charge that needs one."}, "notes": ["Charges from +2 to −2 were calculated, in a supercell of 48 atoms whose images lie 9.6 Å apart. There, at one mean-value k-point, away from Γ, VASP relaxed 17 defect structures with PBEsol, and then, with r²SCAN+rVV10, the best at each charge that the defect held. A relaxation stops, often at its first step in the second functional, once it is predicted to gain under 4 meV more in the first or 8 meV in the second, and that gain is counted. One that runs out of steps may have up to 50 meV left. The size correction (after Kumagai and Oba) uses a static permittivity of 12.4 to 15.5 by axis.", "VASP then ran HSE06 on one of the defect's structures and on the perfect cell, with the atoms held. Those are the states that were stable in r²SCAN or might become so, and the hybrid hasn't tested any other charge. The valence-band top is the perfect cell's highest level, moved by r²SCAN's step from its k-point to the true top, and the gap of 2.3 eV is HSE06's by our DFT code.", "An electron that might trap itself beside it wasn't sought. Only the nearest neighbours are listed, so longer bonds may be left out.", "The remaining notes are on the crystal's structure and ground state.", "r²SCAN+rVV10 puts Cu's and Ag's filled d levels too high, so such a compound's gap is typically 0.6 to 1.1 eV too narrow, and can close."], "caution": "Some of these results are doubtful; see the notes after them.", "values": {"host_band_gap_eV": 2.31, "stable_charges": [0], "transition_levels": []}, "structure": {"cell": {"a": 4.343, "b": 14.02, "c": 10.804}, "sites": [["Ag", "4c", 0, 0.4732, 0.25], ["Ba", "4c", 0, 0.7399, 0.25], ["La", "4a", 0, 0, 0], ["Se", "8f", 0, 0.3567, 0.0588], ["S", "4c", 0, 0.0755, 0.25]], "relaxed_in": "r²SCAN+rVV10", "starting_structure": "a calculated one from the Open Quantum Materials Database"}, "ground_state": {"method": "r²SCAN+rVV10", "program": "our DFT code", "energy_above_hull_meV_per_atom": 0, "magnetic_order": "none"}, "notes_on_the_results": {"notes": ["The defect is neutral at every Fermi level, with no level found in the gap. No positive state was found to be stable in the gap. No negative state was found to be stable in the gap.", "Counting from the valence-band top, the study from r²SCAN+rVV10's energies, in the same gap, has no level in the gap.", "At a charge of 0, it has 2 S at 2.83 Å, 4 Se at 2.94 Å and 4 Ag at 3.48 Å, where La had 2 S at 2.90 Å, 4 Se at 3.03 Å and 4 Ag at 3.49 Å.", "The 4f electrons of Gd are held in the core, so any band edge, level or trapping that they would bring is left out. Much of the conduction-band bottom lies on La, whose 4f levels r²SCAN+rVV10 misplaces, so the defect's levels are less sure than usual."]}, "run_times": {"this_property": ["Our DFT code, r²SCAN single point, 2 runs (12 atoms): 12 s (48 k-points) and 18 s (144 k-points) on 4 vCPUs (AMD EPYC).", "Our DFT code, r²SCAN single point with band energies (12 atoms, 48 k-points, bands at 52 k-points): 10 s on 16 vCPUs (AMD EPYC).", "Our DFT code, r²SCAN single point with band energies, 2 runs (12 atoms, 48 k-points): 13 s (bands at 16 k-points) and 14 s (bands at 8 k-points) on 4 vCPUs (AMD EPYC).", "Our DFT code, HSE06 single point with band energies (12 atoms, 48 k-points, bands at 2 k-points): 4.6 min on 16 vCPUs (Intel Xeon).", "Our DFT code, r²SCAN single point with band energies (12 atoms, 81 k-points, bands at 4 k-points): 21 s on 4 vCPUs (Intel Xeon).", "Our DFT code, r²SCAN DFPT Γ-point phonons, permittivity and Born charges with their ground state (12 atoms, 48 k-points, further k-points of its own for the field's response): 55 s on 16 vCPUs (AMD EPYC).", "pydefect, finite-size charge corrections, 18 runs: 2 to 5 s each on 4 vCPUs (AMD EPYC), summing to 46 s.", "Its runs, timed or not, include those on the perfect crystal, and the semilocal search for the defect's structures."]}}